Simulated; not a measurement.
{"formula": "Ag3PSe4", "space_group": "Pmn2_1", "property": "point defect", "of": {"defect": "Sr on Ag's site", "site_is_one_of": [["Ag", "2a", 0, 0.1622, 0], ["Ag", "4b", 0.2045, 0.2793, 0.3778]]}, "method": {"name": "HSE06 supercell at one k-point, with the atoms held where r²SCAN left them after a search in PBEsol, and corrected for its size", "program": "VASP 6.6.1, with our DFT code for the band gap and the permittivities, and pydefect 0.10.1 for the correction", "known_error": "Twenty donors' levels were 0.13 eV from measured ones on average, but the eight deeper than 0.1 eV were 0.3 off and the worst 1.2."}, "notes": ["Charges from +1 to −1 were calculated, in a supercell of 48 atoms whose images lie 9.9 Å apart. There, at one mean-value k-point, away from Γ, VASP relaxed eleven defect structures with PBEsol, and then, with r²SCAN, the best at each charge that the defect held. A relaxation stops, often at its first step in the second functional, once it is predicted to gain under 4 meV more in the first or 8 meV in the second, and that gain is counted. One that runs out of steps may have up to 50 meV left. The size correction (after Kumagai and Oba) uses a static permittivity of 10.7 to 11.8 by axis.", "This Sr has its usual valence at a charge of +1, so at −1 the last electrons may be trapped on the host's atoms beside it. Only the nearest neighbours are listed, so longer bonds may be left out.", "The remaining notes are on the crystal's structure and ground state.", "r²SCAN puts Cu's and Ag's filled d levels too high, so such a compound's gap is typically 0.6 to 1.1 eV too narrow, and can close."], "caution": "Some of these results are doubtful; see the notes after them.", "values": {"host_band_gap_eV": 1.41, "stable_charges": [1, -1], "transition_levels": [{"charges": "+1/-1", "above_valence_band_eV": 1.23, "below_conduction_band_eV": 0.17}]}, "structure": {"cell": {"a": 7.959, "b": 7.343, "c": 6.674}, "sites": [["Ag", "2a", 0, 0.1622, 0], ["Ag", "4b", 0.2045, 0.2793, 0.3778], ["P", "2a", 0, 0.7984, 0.4077], ["Se", "2a", 0, 0.0645, 0.5694], ["Se", "2a", 0, 0.8105, 0.0744], ["Se", "4b", 0.2252, 0.6372, 0.5032]], "relaxed_in": "r²SCAN", "starting_structure": "a calculated one from the Materials Project"}, "ground_state": {"method": "r²SCAN", "program": "our DFT code", "energy_above_hull_meV_per_atom": 2, "magnetic_order": "none"}, "notes_on_the_results": {"notes": ["VASP then ran HSE06 on three of the defect's structures and on the perfect cell, with the atoms held. Those are the states that were stable in r²SCAN or might become so, and the hybrid hasn't tested any other charge. The valence-band top is the perfect cell's highest level, moved by r²SCAN's step from its k-point to the true top, and the gap of 1.4 eV is HSE06's by our DFT code.", "As the Fermi level rises through the gap, the defect's charge goes from +1 to −1. (+1/−1) lies 1.23 eV above the valence-band top and 0.17 eV below the conduction-band bottom. It takes more than one electron at once (negative U), and there the charge 0 lies 0.15 eV higher by a hydrogen-like estimate.", "Counting from the valence-band top, the study from r²SCAN's energies, in the same gap, has (+1/−1) at 1.15 eV.", "At a charge of +1, it has 5 Se at 3.01 to 3.24 Å, 2 Ag at 3.56 Å and 1 P at 3.60 Å, where Ag had 4 Se at 2.63 to 2.96 Å and 2 Ag at 3.12 Å, and lies 0.3 Å off the site. At a charge of −1, it has 5 Se at 2.97 to 3.37 Å, 1 P at 3.05 Å and 4 Ag at 3.51 to 3.60 Å, where Ag had 4 Se at 2.63 to 2.96 Å and 2 Ag at 3.12 Å, and lies 0.9 Å off the site, and one Se atom has moved 1.3 Å away from the defect's site.", "It didn't settle on every site, so a lower one may have been missed.", "The remaining notes are on the crystal's structure and ground state.", "The crystal's relaxation moved far from the starting structure."]}, "run_times": {"this_property": ["Our DFT code, r²SCAN single point (16 atoms, 36 k-points): 24 s on 4 vCPUs (AMD EPYC).", "Our DFT code, HSE06 single point with band energies (16 atoms, 54 k-points, bands at 1 k-point): 6.0 min on 16 vCPUs (Intel Xeon).", "Our DFT code, r²SCAN single point with band energies (16 atoms, 54 k-points, bands at 4 k-points): 28 s on 4 vCPUs (AMD EPYC).", "Our DFT code, r²SCAN DFPT Γ-point phonons, permittivity and Born charges with their ground state (16 atoms, 72 k-points, 252-point k-mesh for the density and further k-points of its own for the field's response): 6.7 min on 16 vCPUs (Intel Xeon).", "pydefect, finite-size charge corrections, 13 runs: 2 to 4 s each on 4 vCPUs, summing to 29 s.", "Its runs, timed or not, include those on the perfect crystal, and the semilocal search for the defect's structures."]}}